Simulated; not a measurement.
{"formula": "TlSmSe2", "space_group": "R-3m", "property": "lattice thermal conductivity", "of": {"temperature_K": 600}, "method": {"name": "the phonons' Boltzmann equation with three-phonon, four-phonon and isotope scattering, and wave-like tunnelling between branches, on forces from r²SCAN+rVV10", "program": "Our DFT code, phono3py 4.13 and FourPhonon 1.3, with our own scripts for the force constants", "known_error": "In our tests near 300 K, some in PBEsol, crystals that were too anharmonic for this method or had imaginary modes came out at 0.3 to 4 times the measured value."}, "notes": ["The crystal is taken as perfectly ordered, and any mixing of its elements on one kind of site, as in a solid solution, would usually lower the conductivity, and greatly if their masses differ widely.", "Wavevectors q are in the reciprocal axes of the conventional cell.", "The vibrations are calculated without spin–orbit coupling, which can shift them with such heavy atoms.", "Our tests of these vibrations against measurement had no crystal with a partly filled 4f shell in the core.", "The remaining notes are on the crystal's structure and ground state.", "Sm is calculated as trivalent, with its 4f electrons held in the core, so their moment and levels are left out. Its PAW file is pslibrary's, regenerated with an added f projector that was set by agreement with VASP.", "Sm's empty 4f level may really lie below the conduction band, and narrow the gap.", "The gap in r²SCAN+rVV10 is typically 20 to 30% too narrow, by our tests.", "The ground state's values with spin–orbit coupling are our DFT code's without it, plus the changes that VASP finds in r²SCAN, since our DFT code can't add it with our PAW files that hold 4f electrons in the core."], "caution": "Some of these results are doubtful; see the notes after them.", "structure": {"cell": {"a": 4.217, "c": 23.036}, "sites": [["Tl", "3a", 0, 0, 0], ["Sm", "3b", 0, 0, 0.5], ["Se", "6c", 0, 0, 0.2369]], "relaxed_in": "r²SCAN+rVV10", "starting_structure": "a calculated one from the Materials Project"}, "values": {"conductivity_W_per_m_K": null}, "ground_state": {"method": "r²SCAN+rVV10", "program": "our DFT code", "energy_above_hull_meV_per_atom": 0, "magnetic_order_without_4f_moments": "none"}, "notes_on_the_results": {"notes": ["The conductivity isn't settled, since in displacements as large as thermal motion's at 600 K the cubic forces are 30.4% of the harmonic ones, and we trust force constants of the lattice at rest only up to 30%. Its phonons' widths are on average 6.7% of their frequencies. The fitted force constants give no imaginary phonon.", "The solution itself came to 0.73 W/(m K), as a mean over directions. That and the figures below may be far off, and count as no values. In our tests, crystals that were too anharmonic mostly came out at 0.4 to 0.9 times their measured conductivities, but CuI at 4 times. The force constants were fitted to the forces in 108 randomly displaced supercells, with Born charges found by perturbation theory in our DFT code with r²SCAN.", "By direction, the solution came to 0.79 W/(m K) in the plane of a and b, and 0.61 along c.", "The heat capacity is 1.39 MJ/(m³ K). In displacements as large as classical thermal motion's, the cubic forces are 30% of the harmonic ones. The strongest bonds set that figure, which says little of a loosely held atom. Over all the modes, most of which carry little heat, the phonons' widths are on average 6.7% of their frequencies, and would be 3.3% without four-phonon scattering. Four-phonon collisions make 29% of the scattering of those that carry the heat.", "Half of the heat is carried by phonons below 34 cm⁻¹, and nine tenths below 143, in a spectrum that reaches 197. Half is carried by free paths of over 3.4 nm, in modes that hold 2.5% of the heat capacity. Half is carried by phonons that are faster than 1.6 km/s, and half by those that live longer than 2.6 ps. These medians follow whichever modes still carry the heat, so more scattering can raise them.", "By frequency, in steps of 20 cm⁻¹ from zero, the shares of the heat are 31, 21, 9, 11, 9, 1, 5 and 8%, with 3% above 160. By branch, counted from the lowest at each wavevector, the first 6 carry 22, 17, 16, 7, 13 and 9%, and the other 6 together 16%.", "These are the 8 modes with the largest shares of the heat on this mesh of 3,969 wavevectors, each with its number of equivalent wavevectors, its frequency, speed and lifetime, and their joint share: branch 3 at q = (1/21, 0, 0), ×6, 14 cm⁻¹, 3.3 km/s, 28 ps, 4.4%; branch 2 at q = (1/21, 0, 1/3), ×6, 12 cm⁻¹, 2.0 km/s, 67 ps, 3.6%; branch 1 at q = (0, 1/21, 1/3), ×6, 11 cm⁻¹, 1.7 km/s, 77 ps, 3.2%; branch 3 at q = (0, 0, 1/3), ×2, 16 cm⁻¹, 3.2 km/s, 51 ps, 3.1%; branch 2 at q = (1/21, 1/21, 1/3), ×12, 16 cm⁻¹, 2.0 km/s, 20 ps, 1.8%; branch 3 at q = (0, 1/21, 1/3), ×6, 20 cm⁻¹, 3.0 km/s, 13 ps, 1.7%; branch 1 at q = (1/21, 0, 1/3), ×6, 10 cm⁻¹, 1.5 km/s, 46 ps, 1.5%; branch 1 at q = (1/21, 1/21, 1/3), ×12, 15 cm⁻¹, 1.7 km/s, 22 ps, 1.4%. The modes nearest Γ also stand for the longer waves that the mesh misses, so their shares, and those of the lowest frequencies, depend on the mesh. The four-phonon rates are sampled at random, so the lifetime and share of a mode that is scattered mostly that way can be far off.", "It would be 50% higher without four-phonon scattering, 1% higher with one isotope of each element, and 1% lower by relaxation times, which treat every collision as resisting the flow. Tunnelling between modes gives 14% of it, or 0.10 W/(m K), which is left out of the shares of the heat above. Our own correction for the longest sound waves, which phono3py's mesh samples poorly, gives 8% of the conductivity. In grains of 100 nm, whose walls scatter every phonon, it is 0.62 W/(m K), or 85% as much. That includes 0.10 W/(m K) of tunnelling, which was calculated again with the walls' scattering added to the modes' widths. Of the heat in those grains, tunnelling aside, half is carried below 53 cm⁻¹ and nine tenths below 146, and the lowest three branches carry 47%. With tunnelling, the conductivity within such a grain is 0.70 W/(m K) along a, 0.70 along b and 0.45 along c. Tunnelling isn't calculated again for the mean values without four-phonon scattering and with one isotope of each element, but is held at 0.10 W/(m K).", "By the fitted force constants, the lowest optical mode at Γ is 44 cm⁻¹, moving the atoms mostly perpendicular to c, with 60% of its kinetic energy on Tl, 25% on Sm and 15% on Se; and the lowest mode of the waves that double the cell, at q = (0, 0, 3/2), is 34 cm⁻¹, moving the atoms mostly perpendicular to c, with 99% of its kinetic energy on Tl. Under 40 cm⁻¹ the fit can be off by tens of cm⁻¹, and can hide a weak instability. A mode can be low because its atoms are heavy, so these shares needn't show which atom is held most loosely.", "At 600 K its phonons are strongly damped. Heat then also shifts their frequencies, which is left out, and can change the value by a third or more. The 4f levels of Sm, which scatter phonons and hold heat in a real crystal, are left out.", "A separate calculation of its harmonic spectrum, by frozen waves, found no imaginary mode at its own wavevectors."]}, "run_times": {"this_property": ["Drawing of randomly displaced supercells: 1 s on 4 vCPUs (AMD EPYC).", "Our DFT code, r²SCAN+rVV10 single point, 54 runs: from 11 s (32 atoms, 6 k-points) to 36 s (32 atoms, 24 k-points) on 16 vCPUs (AMD EPYC), summing to 13 min.", "Our DFT code, r²SCAN+rVV10 single point, 58 runs: from 12 s (16 atoms, 2×2×2 k-mesh) to 39 s (20 atoms, 12 k-points) on 4 vCPUs (AMD EPYC), summing to 22 min.", "Our DFT code, r²SCAN DFPT permittivity and Born charges with their ground state (4 atoms, 196 k-points, 256-point k-mesh for the field's response in a reduced basis, 2,376-point k-mesh for the sum of the electric susceptibility): 4.3 min on 4 vCPUs (AMD EPYC).", "phono3py and FourPhonon, phonon Boltzmann transport with three-phonon scattering and randomly sampled four-phonon processes, after a fit of force constants to given forces (4 atoms, 3,969 three-phonon q-points): 3.6 min on 16 vCPUs (AMD EPYC).", "Together these used 6.3 vCPU-hours."]}}